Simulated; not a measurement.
{"formula": "FeNi2AuN", "space_group": "P4/mmm", "property": "magnetic moments under pressure", "method": {"name": "r²SCAN, from cells of slightly less and more volume with the shape and atoms relaxed, at 0 K", "program": "dft", "known_error": "In our tests of r²SCAN on three strongly magnetic metals, the net moment's fall with pressure was within 12% of the measured one in two of them, but three times too small in YFe₂, and in 29 crystals whose d ln m/d ln V was 1 or more, another meta-GGA found no magnetic order in half, and typically differed by a factor of two in the rest."}, "notes": ["The values leave out spin–orbit coupling.", "The remaining notes are on the crystal's structure and ground state.", "r²SCAN can give a metal moments that are too large, or that the real one lacks, and can choose the wrong order."], "values": {"log_moment_slope_with_log_volume": 0.53, "hydrostatic_bulk_modulus_GPa": 208}, "structure": {"cell": {"a": 3.832, "c": 3.855}, "sites": [["Fe", "1a", 0, 0, 0], ["Ni", "2e", 0, 0.5, 0.5], ["Au", "1c", 0.5, 0.5, 0], ["N", "1b", 0, 0, 0.5]], "relaxed_in": "r²SCAN", "starting_structure": "a calculated one from the Alexandria database"}, "ground_state": {"method": "r²SCAN", "program": "dft", "energy_above_hull_meV_per_atom": 0, "magnetic_order": "antiferromagnetic"}, "notes_on_the_results": {"notes": ["With 2% less and more volume (steps of 0.02 in ln V), and the shape and atoms relaxed, in the same magnetic order, the pressure changes by +4.36 and −3.96 GPa, which is a bulk modulus of 208 GPa. Each 1% of volume changes a by 0.32% and c by 0.36%.", "The integral of the spin density's size, which is 0.67 μB per atom, changes by −1.09% when squeezed and by +1.05% when stretched, so d ln m/d ln V is 0.53."]}, "run_times": {"this_property": ["r²SCAN relaxation in a fixed cell, 5 runs (10 atoms, 810 k-points, spin-polarised, 1 step): 8 to 14 s each on 16 vCPUs (AMD EPYC), summing to 59 s."]}}